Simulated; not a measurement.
{"formula": "Ce15B8N25", "space_group": "R-3c", "property": "a calculation that gave no result", "of": "the band gap in LAK, TASK, mTASK or HLE17, semilocal stand-ins for a hybrid", "method": {"name": "a meta-GGA made for gaps, starting from the crystal as relaxed in r²SCAN", "program": "VASP 6.6.1", "settings": {"functional": "HLE17"}, "in_general": "Each meta-GGA is self-consistent on the ground state's structure and magnetic order, without spin–orbit coupling. Against measured gaps, our mean signed errors for s–p semiconductors and for insulators over 4.5 eV were: TASK +0.1 and −0.5 eV, mTASK +0.4 and +0.5, LAK −0.2 and −2.4, HLE17 −0.3 and −1.7, and r²SCAN −0.6 and −2.5. All were low for oxides with empty d shells, and TASK averaged −0.7 in oxides and fluorides. VASP gives the levels, and our own scripts find the band edges. Any check in GPAW calls Libxc through a wrapper of our own for LAK and HLE17, and makes some of its PAW files afresh."}, "notes": ["Its times may leave out other runs that it had begun."], "structure": {"cell": {"a": 14.226, "c": 20.911}, "sites": [["Ce", "18e", 0.1501, 0, 0.25], ["Ce", "36f", 0.0019, 0.2612, 0.8376], ["Ce", "36f", 0.0182, 0.1605, 0.0705], ["B", "12c", 0, 0, 0.1653], ["B", "36f", 0.0257, 0.4637, 0.6266], ["N", "6b", 0, 0, 0], ["N", "36f", -0.0006, 0.2074, 0.9541], ["N", "36f", 0.0083, 0.4834, 0.4218], ["N", "36f", 0.0191, 0.1096, 0.8328], ["N", "36f", 0.0488, 0.4549, 0.8216]], "relaxed_in": "r²SCAN", "starting_structure": "a measured one from the Crystallography Open Database"}, "notes_on_the_results": {"notes": ["It was stopped before it finished."]}, "run_times": {"this_calculation": ["VASP, HLE17 ground state and band-edge search, including its r²SCAN start, unfinished (96 atoms, 3×3×3 k-mesh, spin-polarised): 13 h on 60 vCPUs (AMD EPYC)."]}}